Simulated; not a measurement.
{"formula": "Zn4Se3S", "space_group": "R3m", "property": "point defect", "of": {"defect": "Li on Zn's site", "site": ["Zn", "3a", 0, 0, 0.7448]}, "method": {"name": "DD-RSH-CAM supercell at one k-point, with the atoms held where r²SCAN left them after a search in PBEsol, and corrected for its size", "program": "VASP 6.6.1, with our DFT code for the band gap and the permittivities, and pydefect 0.10.1 for the correction", "known_error": "Four deep acceptors' levels were 0.4 to 1.2 eV deeper than measured."}, "notes": ["This Li has no valence electron left to give once the defect's charge is −1, so at +1 the further holes are on the host's atoms. Only the nearest neighbours are listed, so longer bonds may be left out.", "The remaining notes are on the crystal's structure and ground state.", "The gap in r²SCAN is typically 20 to 30% too narrow, by our tests."], "caution": "Some of these results are doubtful; see the notes after them.", "structure": {"cell": {"a": 3.957, "c": 38.791}, "sites": [["Zn", "3a", 0, 0, 0], ["Zn", "3a", 0, 0, 0.2482], ["Zn", "3a", 0, 0, 0.4966], ["Zn", "3a", 0, 0, 0.7448], ["Se", "3a", 0, 0, 0.3114], ["Se", "3a", 0, 0, 0.5598], ["Se", "3a", 0, 0, 0.8081], ["S", "3a", 0, 0, 0.0602]], "relaxed_in": "r²SCAN", "starting_structure": "a calculated one from the Alexandria database"}, "values": {"host_band_gap_eV": 3.1, "stable_charges": [1, -1], "further_charges_may_be_stable": true, "transition_levels": [{"charges": "+1/-1", "above_valence_band_eV": 0.17, "below_conduction_band_eV": 2.93}]}, "ground_state": {"method": "r²SCAN", "program": "our DFT code", "energy_above_hull_meV_per_atom": 9, "magnetic_order": "none"}, "notes_on_the_results": {"notes": ["Charges from +1 to −1 were calculated, in a supercell of 56 atoms whose images lie 10.5 Å apart. There, at one mean-value k-point, away from Γ, VASP relaxed twelve defect structures with PBEsol, and then, with r²SCAN, the best at each charge that the defect held. A relaxation stops, often at its first step in the second functional, once it is predicted to gain under 4 meV more in the first or 8 meV in the second, and that gain is counted. One that runs out of steps may have up to 50 meV left. The size correction (after Kumagai and Oba) uses a static permittivity of 9.2 to 9.3 by axis. Of three sites it is on the one that is lowest at a charge of −1, by 0.28 and 0.29 eV in PBEsol. Its other charges were started only there, and on another site its levels may differ. Of the four sites that Zn has, only three were calculated.", "VASP then ran DD-RSH-CAM on three of the defect's structures and on the perfect cell, with the atoms held. Those are the states that were stable in r²SCAN or might become so, and the hybrid hasn't tested any other charge. The valence-band top is the perfect cell's highest level, moved by r²SCAN's step from its k-point to the true top, and the gap of 3.1 eV is DD-RSH-CAM's by our DFT code. DD-RSH-CAM's share of exact exchange falls from 100% at short range to 16% at long range, which is the inverse of the crystal's electronic permittivity, and is half way between at 0.4 Å.", "As the Fermi level rises through the gap, the defect's charge goes from +1 to −1. (+1/−1) lies 0.17 eV above the valence-band top and 2.93 eV below the conduction-band bottom. It takes more than one electron at once, but there the charge 0 lies 0.06 eV higher by a hydrogen-like estimate, so near that a negative U isn't shown.", "Counting from the valence-band top, the study from r²SCAN's energies, in HSE06's gap of 2.5 eV, has (0/−1) shallow, about 0.11 eV from the valence-band top by a hydrogen-like model.", "At a charge of −1, it has 3 S at 2.46 Å and 1 Se at 2.52 Å, where Zn had 3 S at 2.39 Å and 1 Se at 2.46 Å. At a charge of +1, it has 3 S at 2.28 to 2.41 Å and 1 Se at 2.38 Å, where Zn had 3 S at 2.39 Å and 1 Se at 2.46 Å, and lies 0.5 Å off the site, and 2 S atoms have moved 1.0 Å off their sites, and two S have formed a bond of 2.13 Å.", "In DD-RSH-CAM some of the charge is in a band at a charge of 0, so that state is left out.", "These further numbers aren't settled. A state at a charge of 0 isn't counted, since some of the charge is in a band. If it is counted, then by DD-RSH-CAM's own states, at +1, 0 and −1, (+1/0) lies 0.03 eV above the valence-band top, and (0/−1) lies 0.31 eV above the valence-band top. The energy of so spread a hole depends on the cell. At its one k-point, the perfect crystal's highest filled level lies 0.20 eV below the valence-band top, and the hole gains up to 0.27 eV by exchange with itself.", "A charge of 0 came out stable in r²SCAN, and here its energy is only an estimate, so the level that skips it may be false."]}, "run_times": {"this_property": ["Our DFT code, r²SCAN DFPT permittivity and Born charges with their ground state (8 atoms, 100 k-points, further k-points of its own for the field's response): 20 s on 16 vCPUs (AMD EPYC).", "Our DFT code, RPA@r²SCAN dielectric matrix at one q-point with its ground state (8 atoms, 4 k-points, 732 empty bands, 150 eV screening cutoff): 11 s on 16 vCPUs (AMD EPYC).", "Our DFT code, DD-RSH-CAM single point (8 atoms, 64 k-points): 44 s on 16 vCPUs (AMD EPYC).", "Our DFT code, r²SCAN single point (8 atoms, 64 k-points): 6 s on 4 vCPUs (Intel Xeon Platinum 8488C).", "Our DFT code, HSE06 single point (8 atoms, 64 k-points): 29 s on 16 vCPUs (AMD EPYC).", "Our DFT code, r²SCAN single point with band energies (8 atoms, 121 k-points, bands at 4 k-points): 11 s on 4 vCPUs (Intel Xeon Platinum 8488C).", "Our DFT code, r²SCAN DFPT Γ-point phonons, permittivity and Born charges with their ground state (8 atoms, 100 k-points, further k-points of its own for the field's response): 3.2 min on 4 vCPUs (AMD EPYC 7R32).", "pydefect, finite-size charge corrections, 13 runs: 2 to 3 s each on 4 vCPUs (AMD EPYC), summing to 30 s.", "Its runs, timed or not, include those on the perfect crystal, and the semilocal search for the defect's structures."]}}